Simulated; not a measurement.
{"formula": "La2RuPt3Ge4", "space_group": "P-4m2", "property": "plasma frequency and Fermi velocity", "method": {"name": "r²SCAN", "program": "The DFT code and BoltzTraP2 26.3.1", "known_error": "In our tests on 28 metals, its plasma frequencies missed the measured ones by 13% in the median and were mostly too high, most of all in the magnets Fe and FeSn, at 1.7 and 2.6 times the measured."}, "notes": ["BoltzTraP2 interpolated the bands from 276 irreducible k-points. The sums over the Fermi surface are at 300 K, without spin–orbit coupling. The plasma frequency is Drude's, unscreened. All electrons are taken to have one mean free path λ, which isn't calculated. Correlations that make electrons heavier are left out."], "structure": {"cell": {"a": 4.31, "c": 10.292}, "sites": [["La", "2g", 0, 0.5, 0.2551], ["Ru", "1a", 0, 0, 0], ["Pt", "1b", 0.5, 0.5, 0], ["Pt", "2g", 0, 0.5, 0.6276], ["Ge", "1c", 0.5, 0.5, 0.5], ["Ge", "1d", 0, 0, 0.5], ["Ge", "2g", 0, 0.5, 0.8726]], "relaxed_in": "r²SCAN", "starting_structure": "a calculated one from the Alexandria database"}, "values": {"plasma_frequency_eV": 3.77, "rms_fermi_velocity_1e5_m_per_s": 5.43, "resistivity_times_mean_free_path_1e-16_ohm_m2": 19.2, "lowest_plasma_frequency_eV": 1.44, "highest_plasma_frequency_eV": 4.5, "resistivity_times_mean_free_path_along_best_axis_1e-16_ohm_m2": 13.4, "resistivity_times_mean_free_path_along_worst_axis_1e-16_ohm_m2": 136}, "ground_state": {"method": "r²SCAN", "program": "dft", "energy_above_hull_meV_per_atom": 0, "magnetic_order": "none"}, "notes_on_the_results": {"notes": ["The plasma frequency is 4.50 eV in the ab plane and 1.44 along c, with a root mean square of 3.77. On their own k-mesh, these sums have 0.35 states per eV and atom at the Fermi level.", "The resistivity times λ is 13.4 × 10⁻¹⁶ Ω m² in the ab plane and 136 along c, with a harmonic mean of 19.2."]}, "run_times": {"this_property": ["r²SCAN single point with band energies (10 atoms, 256 k-points, bands at 50 k-points): 27 s on 4 vCPUs (AMD EPYC).", "r²SCAN single point with band energies, 4 runs (10 atoms, 256 k-points): from 18 s (bands at 126 k-points) to 29 s (bands at 320 k-points) on 16 vCPUs (AMD EPYC), summing to 93 s.", "BoltzTraP2, band interpolation and Boltzmann transport, 3 runs (10 atoms, 6 bands): from 3 s (50 irreducible k-points) to 3 s (276 irreducible k-points) on 4 vCPUs (AMD EPYC), summing to 9 s.", "Together these used 27 vCPU-minutes."]}}